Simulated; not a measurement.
{"material": "amorphous Ge₃₅Sb₆Te₅₉", "family": "selector and phase-change alloys", "design": {"base": "Te", "second": "Sb", "second_percent": 6, "third": "Ge", "third_percent": 35, "fourth": null, "fourth_percent": 0}, "nominal_atomic_percent": {"Ge": 35.0, "Sb": 6.0, "Te": 59.0}, "method": "One cell of this glass, which learned potentials quenched from the melt and DFT then relaxed. One cell's values scatter about the glass's. The melts were cooled under a load, which was chosen to bring six trial glasses near their measured densities. So fast a quench leaves more disorder than a real glass has, and the composition may really crystallise or unmix. The cells were relaxed in r²SCAN+rVV10 at one k-point, without spin, first by VASP and then more tightly by our DFT code, which moved this cell's atoms by up to 0.58 Å. The density, the neighbours, the spectrum and HSE06's levels are our DFT code's, of the cells as it left them. The moduli, the formation energy and any dielectric constant are VASP's, of the cells as VASP had left them. A cell counts as relaxed if no force is over 0.15 eV/Å. A learned potential proposes how the ions follow a strain or a field, and directions in which it slides are pinned. That can leave one cell's modulus a fifth too high. The moduli are Voigt's averages, an upper bound. Neighbours are counted within 0.4 Å of the sum of their covalent radii but not across four-membered rings, and their means are over the atoms. The mean bond length averages each kind of bond's median. The formation energy is from the elements' crystals and molecules, whose runs had their own cutoff and k-meshes, with no correction. The electrons' responses are plain r²SCAN's. The spectrum is our DFT code's, of independent electrons on a 2×2×2 mesh, with the empty bands raised by HSE06's shift. Tauc's line is fitted where α is 100,000 to 400,000 per cm. The index is at 1550 nm, from that spectrum alone. The index leaves out the defects' absorption, below the Tauc gap or under 0.25 eV in r²SCAN. A nearly gapless cell's index can be a fifth from the others'. In plain r²SCAN this cell's gap is 0.36 eV at Γ, but 0.07 eV on the spectrum's mesh, so a gap at Γ overstates its band gap.", "check_against_measurements": {"summary": "Against measurements on chalcogenide films and glasses, this method's mean error, and its root-mean-square error in a change, were: density 3% low and 4% (32 cases, and 1 with no value); Young's modulus 14% low and 20% (32 cases); index 7% high and 11% (18 cases); dielectric constant κ 4% high and 24% (8 cases, and 2 with no value); Tauc gap 22% low and 29% (27 cases). Over amorphous materials of all sorts, they were 1% high and 2% for 50 bond lengths, and 1% high and 13% for 53 coordination numbers. Between like materials the Tauc gap did no better than predicting no change. There were too few cases to judge dielectric constant κ. No formation energy or thermal conductivity was compared. The check didn't have our DFT code's relaxation, spectra and levels, so the errors with those are untested.", "properties": {"density": {"bar": "met", "least_change_taken_as_resolved": "10%"}, "Young's modulus": {"bar": "missed, with an error in a change of 20%, against a bar of 13% and 44% for predicting no change", "least_change_taken_as_resolved": "22%"}, "refractive index": {"bar": "missed, with an error in a change of 11%, against a bar of 3.5% and 22% for predicting no change", "least_change_taken_as_resolved": "13%"}, "mean bond length": {"bar": "missed, with an error in a change of 2.7% among films, against a bar of 2% and 22% for predicting no change", "least_change_taken_as_resolved": "4%"}, "mean coordination number": {"bar": "missed, with an error in a change of 13% (15% among films), against a bar of 10% and 69% for predicting no change", "least_change_taken_as_resolved": "17%"}}, "failed": {"Tauc gap, between like materials": "an error in a change of 29%, against a bar of 9% and 24% for predicting no change"}}, "atoms_in_the_cell": {"Ge": 35, "Sb": 6, "Te": 59}, "density_g_per_cm3": 5.638, "youngs_modulus_gpa": null, "mean_coordination": 2.72, "mean_bond_length_angstrom": 2.749, "formation_energy_ev_per_atom": 0.052, "refractive_index": 4.86, "tauc_gap_ev": 0.421, "bulk_modulus_gpa": null, "shear_modulus_gpa": null, "hse06_gap_between_levels_at_gamma_ev": 0.523, "failures": ["It gave no response to a field. As VASP had left it, its gap in r²SCAN is under 0.25 eV, which is too narrow for a finite field."], "structure_from_the_learned_potential": {"cubic_cell_side_angstrom": 14.579, "positions_angstrom": {"Ge": [[9.87, 9.561, 7.028], [7.444, 6.181, 5.891], [14.292, 13.366, 13.744], [1.459, 7.675, 4.374], [8.938, 3.659, 10.053], [12.554, 2.509, 13.051], [6.409, 5.503, 2.505], [2.303, 1.084, 1.572], [12.409, 6.757, 5.302], [11.335, 13.165, 5.082], [1.004, 3.734, 3.947], [3.544, 2.5, 12.6], [12.256, 8.75, 1.575], [12.142, 14.398, 1.413], [8.492, 0.448, 7.889], [1.684, 8.218, 0.116], [0.215, 13.429, 7.077], [12.262, 6.836, 12.867], [11.947, 2.242, 8.305], [1.302, 11.201, 6.902], [4.619, 8.735, 2.647], [9.996, 12.935, 7.227], [6.362, 0.035, 11.609], [5.111, 2.469, 5.536], [8.299, 8.223, 12.131], [8.908, 4.061, 6.151], [5.706, 5.592, 8.912], [5.553, 13.564, 2.723], [8.683, 0.981, 3.026], [4.218, 13.078, 7.127], [12.152, 3.232, 4.586], [4.324, 12.162, 14.064], [0.495, 4.71, 11.301], [5.894, 9.543, 8.286], [6.505, 10.885, 14.495]], "Sb": [[8.386, 2.958, 14.003], [8.575, 8.411, 0.223], [2.24, 8.032, 8.421], [2.182, 5.069, 0.55], [11.361, 10.923, 12.08], [9.062, 12.13, 10.744]], "Te": [[6.713, 0.51, 1.014], [12.699, 10.917, 4.525], [0.022, 8.954, 6.435], [10.283, 10.693, 0.112], [3.931, 13.849, 12.136], [7.083, 3.353, 3.835], [4.996, 8.53, 14.465], [7.612, 7.548, 3.638], [11.799, 13.961, 13.209], [2.176, 1.217, 4.22], [10.74, 6.639, 0.675], [10.033, 1.044, 9.965], [3.86, 5.983, 2.893], [2.258, 0.423, 7.483], [2.655, 10.325, 13.068], [13.741, 14.272, 4.834], [13.882, 4.821, 13.903], [13.385, 6.441, 10.099], [10.695, 4.77, 8.296], [4.132, 2.795, 0.744], [4.307, 8.772, 5.879], [2.762, 11.006, 9.028], [13.232, 13.637, 9.119], [14.045, 3.834, 6.243], [3.115, 13.119, 1.723], [1.619, 4.997, 8.575], [5.983, 14.424, 5.193], [0.791, 12.125, 11.748], [10.421, 4.16, 12.333], [6.955, 10.264, 11.159], [6.524, 11.163, 2.664], [14.059, 12.348, 1.492], [3.88, 3.614, 9.332], [13.539, 2.633, 2.498], [10.291, 2.484, 1.437], [7.378, 5.912, 11.355], [13.874, 6.719, 3.017], [6.168, 2.624, 11.666], [13.739, 8.96, 13.885], [0.415, 8.633, 10.55], [10.55, 5.221, 4.067], [3.103, 11.574, 5.098], [10.571, 8.379, 10.936], [10.089, 13.121, 2.757], [6.503, 13.662, 9.187], [8.074, 7.741, 7.958], [13.859, 2.363, 10.629], [3.189, 5.264, 12.491], [6.915, 2.797, 7.709], [0.763, 1.222, 14.028], [4.612, 7.792, 10.049], [10.382, 1.581, 5.624], [4.83, 5.931, 6.271], [6.878, 5.422, 14.5], [11.78, 11.217, 8.381], [8.265, 13.574, 13.058], [1.926, 9.564, 2.457], [10.739, 8.929, 4.513], [8.13, 11.363, 6.281]]}}, "structure_relaxed_by_dft": {"cubic_cell_side_angstrom": 14.707, "positions_angstrom": {"Ge": [[10.038, 9.568, 7.109], [7.475, 6.074, 6.067], [14.51, 13.572, 13.955], [1.406, 7.665, 4.333], [8.967, 3.632, 9.965], [12.474, 2.897, 13.257], [6.436, 5.454, 2.627], [2.607, 1.112, 1.469], [12.316, 6.807, 5.216], [11.6, 13.015, 5.111], [0.888, 3.937, 3.719], [3.678, 2.81, 12.409], [12.357, 8.889, 1.646], [12.299, 14.455, 1.511], [8.611, 0.416, 7.882], [1.559, 8.352, 0.01], [0.252, 13.559, 7.11], [12.607, 7.15, 12.953], [12.14, 2.276, 8.222], [1.261, 11.276, 6.981], [4.567, 8.756, 2.585], [10.301, 13.063, 7.299], [6.432, 0.126, 11.662], [4.988, 2.352, 5.54], [8.33, 8.598, 12.381], [9.005, 3.956, 6.145], [5.726, 5.062, 9.016], [5.542, 13.603, 2.887], [8.737, 0.882, 3.058], [4.275, 12.963, 7.281], [12.218, 3.295, 4.454], [4.43, 12.348, 14.275], [0.415, 4.861, 11.269], [6.026, 9.461, 8.376], [6.614, 11.049, 0.194]], "Sb": [[8.369, 2.894, 14.147], [8.802, 8.594, 0.321], [2.194, 8.168, 8.593], [2.438, 4.709, 0.652], [11.421, 11.136, 12.157], [9.167, 12.33, 10.741]], "Te": [[6.865, 0.164, 1.072], [12.827, 10.727, 4.481], [0.099, 8.909, 6.596], [10.389, 10.909, 0.087], [4.012, 14.043, 12.316], [7.013, 3.22, 3.826], [5.152, 8.697, 14.619], [7.561, 7.513, 3.863], [12.016, 14.193, 13.448], [2.311, 1.54, 4.028], [10.997, 6.759, 0.457], [10.187, 1.188, 9.905], [3.845, 5.973, 2.858], [2.371, 0.235, 7.631], [2.788, 10.444, 13.239], [13.815, 14.47, 4.944], [13.989, 5.081, 14.035], [13.374, 6.55, 10.095], [10.78, 4.749, 8.183], [4.52, 2.664, 0.594], [4.278, 8.657, 6.099], [2.69, 11.084, 9.164], [13.434, 13.766, 9.206], [14.107, 4.059, 6.067], [3.102, 13.241, 1.79], [1.507, 4.98, 8.661], [5.997, 14.5, 5.302], [0.86, 12.252, 11.986], [10.173, 4.343, 12.387], [7.007, 10.577, 11.3], [6.407, 11.173, 2.937], [14.18, 12.367, 1.502], [3.652, 3.375, 9.436], [13.615, 2.617, 2.368], [10.304, 2.335, 1.39], [7.103, 6.484, 11.548], [13.883, 6.844, 2.964], [6.33, 2.732, 11.564], [13.833, 9.34, 14.087], [0.188, 8.837, 10.565], [10.495, 5.213, 3.961], [3.18, 11.464, 5.229], [10.593, 8.579, 11.143], [10.218, 13.184, 2.859], [6.539, 13.862, 9.242], [8.193, 7.745, 8.021], [13.699, 2.588, 10.813], [3.367, 5.48, 12.856], [6.988, 2.721, 7.658], [0.856, 1.341, 14.24], [4.87, 7.664, 10.209], [10.549, 1.58, 5.666], [4.866, 5.768, 6.492], [7.092, 5.446, 0.127], [12.053, 11.368, 8.517], [8.504, 13.916, 12.981], [1.907, 9.596, 2.425], [10.607, 8.983, 4.441], [8.316, 11.465, 6.572]]}}, "structure_as_vasp_had_left_it": {"cubic_cell_side_angstrom": 14.691, "positions_angstrom": {"Ge": [[9.998, 9.608, 7.1], [7.445, 6.132, 6.026], [14.428, 13.553, 13.862], [1.466, 7.62, 4.379], [8.978, 3.643, 10.065], [12.631, 2.641, 13.286], [6.454, 5.459, 2.565], [2.437, 1.114, 1.564], [12.371, 6.861, 5.266], [11.581, 13.09, 5.116], [1.002, 3.857, 3.952], [3.588, 2.477, 12.678], [12.381, 8.864, 1.648], [12.336, 14.527, 1.492], [8.574, 0.443, 7.891], [1.53, 8.248, 0.093], [0.279, 13.57, 7.096], [12.302, 6.988, 12.905], [12.075, 2.236, 8.186], [1.269, 11.284, 6.927], [4.593, 8.736, 2.595], [10.257, 13.06, 7.307], [6.392, 0.066, 11.688], [5.046, 2.336, 5.587], [8.299, 8.471, 12.337], [8.952, 4.007, 6.175], [5.791, 5.313, 8.95], [5.633, 13.655, 2.76], [8.762, 0.979, 3.02], [4.308, 12.957, 7.234], [12.256, 3.354, 4.572], [4.365, 12.267, 14.186], [0.413, 4.823, 11.295], [6.02, 9.481, 8.413], [6.55, 10.924, 0.01]], "Sb": [[8.448, 2.989, 14.129], [8.703, 8.653, 0.307], [2.31, 8.191, 8.567], [2.109, 5.154, 0.496], [11.409, 11.092, 12.13], [9.103, 12.273, 10.741]], "Te": [[6.841, 0.493, 1.033], [12.856, 10.793, 4.496], [0.076, 8.943, 6.511], [10.406, 10.885, 0.105], [3.944, 13.958, 12.215], [7.06, 3.281, 3.898], [5.016, 8.59, 14.55], [7.617, 7.522, 3.786], [11.917, 14.19, 13.404], [2.303, 1.374, 4.182], [10.863, 6.775, 0.623], [10.163, 1.149, 9.933], [3.879, 6.018, 2.874], [2.411, 0.27, 7.642], [2.698, 10.374, 13.217], [13.844, 14.488, 4.921], [14.005, 5.039, 13.965], [13.392, 6.556, 10.087], [10.745, 4.75, 8.256], [4.216, 2.841, 0.686], [4.239, 8.732, 5.979], [2.723, 11.111, 9.103], [13.404, 13.744, 9.162], [14.12, 4.063, 6.244], [3.161, 13.231, 1.752], [1.629, 5.011, 8.702], [6.052, 14.468, 5.229], [0.798, 12.204, 11.918], [10.407, 4.247, 12.384], [6.958, 10.434, 11.162], [6.583, 11.25, 2.737], [14.204, 12.411, 1.461], [3.823, 3.496, 9.457], [13.677, 2.691, 2.511], [10.359, 2.494, 1.422], [7.291, 6.243, 11.559], [13.887, 6.789, 2.988], [6.232, 2.666, 11.689], [13.766, 9.102, 13.979], [0.296, 8.747, 10.596], [10.519, 5.254, 4.064], [3.179, 11.503, 5.155], [10.566, 8.557, 11.084], [10.265, 13.232, 2.818], [6.509, 13.861, 9.232], [8.176, 7.761, 8.018], [13.964, 2.423, 10.877], [3.126, 5.216, 12.534], [6.978, 2.754, 7.707], [0.837, 1.312, 14.154], [4.765, 7.663, 10.142], [10.566, 1.603, 5.731], [4.835, 5.819, 6.419], [6.964, 5.48, 14.67], [11.998, 11.307, 8.474], [8.342, 13.671, 13.088], [1.895, 9.544, 2.46], [10.669, 9.015, 4.448], [8.279, 11.476, 6.483]]}}, "notes_on_the_results": {"why_null": "Values of youngs_modulus_gpa, bulk_modulus_gpa and shear_modulus_gpa that aren't known to be sound are left out."}, "run_times": ["melt and quench on a learned NEP in LAMMPS, and an anneal on PET-MAD-S 1.6, 6 runs (100 atoms): 1,448 to 1,961 s each on 4 vCPUs (AMD EPYC).", "r²SCAN+rVV10 relaxation in our DFT code, 6 runs (100 atoms): 100 to 203 s each on 8 vCPUs (AMD EPYC, Intel Xeon).", "r²SCAN optical spectrum and HSE06 levels in our DFT code, 6 runs (100 atoms): 142 to 185 s each on 16 vCPUs (AMD EPYC, Intel Xeon)."]}